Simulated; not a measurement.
{"formula": "Al2O3", "space_group": "P1", "property": "effective masses", "method": {"name": "r²SCAN without spin–orbit coupling or phonons, as the bare bands' conductivity masses, averaged over each edge's carriers at 300 K", "program": "The DFT code and BoltzTraP2 26.3.1", "known_error": "We have no test on bands as narrow as its holes', whose masses depend strongly on the functional, and whose real carriers often hop as small polarons, while in our tests the electrons' masses of 12 semiconductors were 8% off HSE06's."}, "notes": ["A carrier's mass is the harmonic mean over directions.", "The distance to the next band is the least at one k-point, among the states within 0.1 eV of the edge.", "Coordinates of k are in the reciprocal axes of the conventional cell.", "The remaining notes are on the crystal's structure and ground state.", "The gap in r²SCAN is typically 20 to 30% too narrow, by our tests."], "values": {"electron_mass_mₑ": 0.47, "electron_masses_by_direction_mₑ": {"at 15° from a": 0.45, "at 13° from the normal to the ac plane": 0.46, "at 9° from the normal to the ab plane": 0.51}, "electron_density_of_states_mass_mₑ": 0.47, "effective_density_of_conduction_states_at_300_K_per_cm3": 8e+18, "conduction_bottom_at": "Γ", "distance_to_the_next_conduction_band_eV": 1.72, "hole_mass_mₑ": 7.0, "hole_masses_by_direction_mₑ": {"at 12° from a": 3.0, "at 12° from the normal to the ac plane": 14, "at 9° from the normal to the ab plane": 47}, "hole_density_of_states_mass_mₑ": 10, "effective_density_of_valence_states_at_300_K_per_cm3": 8.4e+20, "valence_top_at": "near k = (−0.04, 0.07, 0.26)", "distance_to_the_next_valence_band_eV": 0.14}, "structure": {"cell": {"a": 5.552, "b": 5.562, "c": 9.253, "alpha": 79.32, "beta": 81.29, "gamma": 60.16}, "sites": [["Al", "1a", 0, 0, 0], ["Al", "1a", 0.0058, 0.4801, 0.0036], ["Al", "1a", 0.0793, 0.656, 0.3015], ["Al", "1a", 0.1894, 0.734, 0.7361], ["Al", "1a", 0.407, 0.4298, 0.5091], ["Al", "1a", 0.4239, 0.9477, 0.4887], ["Al", "1a", 0.4941, 0.9245, 0.1925], ["Al", "1a", 0.5109, 0.484, 0.002], ["Al", "1a", 0.5284, 0.0382, 0.8089], ["Al", "1a", 0.8991, 0.3894, 0.674], ["O", "1a", 0.0835, 0.5735, 0.6221], ["O", "1a", 0.0968, 0.0592, 0.6159], ["O", "1a", 0.1509, 0.6396, 0.105], ["O", "1a", 0.164, 0.1268, 0.1029], ["O", "1a", 0.2887, 0.3035, 0.3799], ["O", "1a", 0.3, 0.7633, 0.3655], ["O", "1a", 0.3417, 0.3843, 0.8694], ["O", "1a", 0.3454, 0.8394, 0.8692], ["O", "1a", 0.5528, 0.5826, 0.6097], ["O", "1a", 0.559, 0.0842, 0.6132], ["O", "1a", 0.656, 0.1316, 0.0942], ["O", "1a", 0.6646, 0.6218, 0.0988], ["O", "1a", 0.7238, 0.8115, 0.3481], ["O", "1a", 0.8588, 0.3507, 0.875], ["O", "1a", 0.8783, 0.8451, 0.868]], "relaxed_in": "r²SCAN", "starting_structure": "a calculated one from the Alexandria database"}, "ground_state": {"method": "r²SCAN", "program": "dft", "energy_above_hull_meV_per_atom": 97, "magnetic_order": "none"}, "notes_on_the_results": {"notes": ["The valence band comes within 0.02 eV of its top at Γ too.", "The remaining notes are on the crystal's structure and ground state.", "The crystal lies 97 meV per atom above another structure of this formula, a measured one (COD 2300448) in space group R-3c."]}, "run_times": {"this_property": ["r²SCAN single point with band energies, 5 runs (25 atoms, 48 k-points): from 16 s (bands at 212 k-points) to 46 s (bands at 320 k-points) on 16 vCPUs (Intel Xeon), summing to 2.4 min.", "r²SCAN single point with band energies (25 atoms, 48 k-points, bands at 1 k-point): 30 s on 4 vCPUs (Intel Xeon).", "BoltzTraP2, band interpolation and Boltzmann transport (25 atoms, 5 bands, 610 irreducible k-points): 9 s on 4 vCPUs (AMD EPYC).", "Together these used 41 vCPU-minutes."]}}